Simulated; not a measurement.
{"formula": "RbAlP2O7", "space_group": "P-1", "property": "electric field gradients and quadrupole couplings", "method": {"name": "r²SCAN", "program": "dft", "known_error": "In our tests on 74 crystals, 83 quadrupole couplings of various elements lay typically 10% from the measured ones, and within 25% four times in five, though small ones can be far off."}, "notes": ["The gradients are for atoms at rest. Vzz is the tensor's principal value of largest size. A coupling is the size of eQVzz/h, for the isotope's tabulated quadrupole moment Q (Stone, IAEA, INDC(NDS)-0833, 2021). A site's number counts its element's sites in the structure's order.", "The remaining notes are on the crystal's structure and ground state.", "The gap in r²SCAN is typically 20 to 30% too narrow, by our tests."], "caution": "Some of these results are doubtful; see the notes after them.", "structure": {"cell": {"a": 6.108, "b": 6.143, "c": 8.039, "alpha": 97.05, "beta": 101.93, "gamma": 103.85}, "sites": [["Rb", "1a", 0, 0, 0], ["Rb", "1b", 0, 0, 0.5], ["Al", "2i", 0.3695, 0.6753, 0.2345], ["P", "2i", 0.1887, 0.4772, 0.8153], ["P", "2i", 0.4902, 0.2321, 0.3321], ["O", "2i", 0.0654, 0.6477, 0.2608], ["O", "2i", 0.2414, 0.6203, 0.9919], ["O", "2i", 0.2498, 0.6518, 0.685], ["O", "2i", 0.3301, 0.3057, 0.8009], ["O", "2i", 0.3312, 0.3622, 0.2433], ["O", "2i", 0.4184, 0.9897, 0.2345], ["O", "2i", 0.4961, 0.7515, 0.4778]], "relaxed_in": "r²SCAN", "starting_structure": "a guess, made by putting other elements into another crystal's structure, and relaxing or resizing it with learned potentials"}, "values": {"sites": {"Rb1": {"Vzz_1e21_V_per_m2": 8.23, "asymmetry": 0.77, "isotope": "87Rb", "quadrupole_coupling_size_MHz": 26.6, "highest_NQR_line_MHz": 14.5}, "Rb2": {"Vzz_1e21_V_per_m2": 7.59, "asymmetry": 0.81, "isotope": "87Rb", "quadrupole_coupling_size_MHz": 24.5, "highest_NQR_line_MHz": 13.5}, "Al": {"Vzz_1e21_V_per_m2": 0.58, "asymmetry": 0.38, "Vzz_axis": "towards a neighbouring O", "isotope": "27Al", "quadrupole_coupling_size_MHz": 2.04, "highest_NQR_line_MHz": 0.597}, "P1": {"Vzz_1e21_V_per_m2": 5.24, "asymmetry": 0.05}, "P2": {"Vzz_1e21_V_per_m2": 5.18, "asymmetry": 0.08}, "O1": {"Vzz_1e21_V_per_m2": 10.2, "asymmetry": 0.01, "isotope": "17O", "quadrupole_coupling_size_MHz": 6.33, "highest_NQR_line_MHz": 1.9}, "O2": {"Vzz_1e21_V_per_m2": 10.2, "asymmetry": 0.18, "isotope": "17O", "quadrupole_coupling_size_MHz": 6.3, "highest_NQR_line_MHz": 1.88}, "O3": {"Vzz_1e21_V_per_m2": 12.5, "asymmetry": 0.6, "isotope": "17O", "quadrupole_coupling_size_MHz": 7.73, "highest_NQR_line_MHz": 2.19}, "O4": {"Vzz_1e21_V_per_m2": 9.57, "asymmetry": 0.33, "isotope": "17O", "quadrupole_coupling_size_MHz": 5.92, "highest_NQR_line_MHz": 1.74}, "O5": {"Vzz_1e21_V_per_m2": 9.54, "asymmetry": 0.32, "isotope": "17O", "quadrupole_coupling_size_MHz": 5.9, "highest_NQR_line_MHz": 1.74}, "O6": {"Vzz_1e21_V_per_m2": 10.3, "asymmetry": 0.11, "isotope": "17O", "quadrupole_coupling_size_MHz": 6.4, "highest_NQR_line_MHz": 1.91}, "O7": {"Vzz_1e21_V_per_m2": 10.4, "asymmetry": 0.25, "isotope": "17O", "quadrupole_coupling_size_MHz": 6.43, "highest_NQR_line_MHz": 1.9}}}, "ground_state": {"method": "r²SCAN", "program": "dft", "energy_above_hull_meV_per_atom": 0, "magnetic_order": "none"}, "notes_on_the_results": {"notes": ["By Löwdin's projections, Al's p orbital along the axis of Vzz holds 0.42 electrons, and the two across it 0.42 each on average. These counts move charge from anions to cations, so they compare only between sites with like neighbours, and to about 0.03 electron. In our tests an imbalance of under 0.2 electron followed the gradient poorly.", "Where the asymmetry is near 1, Vzz's sign and axis say little."]}, "run_times": {"this_property": ["r²SCAN single point with electric field gradients (22 atoms, 144 k-points): 11 s on 16 vCPUs (Intel Xeon).", "r²SCAN single point (22 atoms, 144 k-points): 18 s on 16 vCPUs (Intel Xeon).", "Together these used 7.7 vCPU-minutes."]}}